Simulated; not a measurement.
{"formula": "NaF", "space_group": "Fm-3m", "property": "relaxed structure and ground state", "method": {"name": "r²SCAN0", "program": "dft", "in_general": "The crystal is relaxed with density functional theory in a plane-wave PAW code, using r²SCAN0, a hybrid of r²SCAN with a quarter of exact exchange, with spin. DFT starts from a learned potential's guess (PET-MAD or PET-OMat) where that lies near the starting structure, and from the starting structure too where the guess goes far. A few collinear magnetic orders are tried wherever a moment survives, and the relaxation keeps the starting symmetry unless such an order lowers it. All this is at 0 K, for perfectly ordered crystals, without zero-point energy, spin–orbit coupling, a Hubbard U or long-range dispersion forces. Here r²SCAN relaxes each crystal first and searches its magnetic orders. r²SCAN0 then relaxes it again on a coarser k-mesh, and its energy is corrected to the usual mesh by the change that r²SCAN shows between the two. In HSE06, where we tested it, that leaves an error of about 2 meV per atom in an insulator, and up to 20 in a metal. Where both functionals give a crystal no moments and a gap of over 0.15 eV, and r²SCAN shows that the coarser mesh displaces its structure, that is corrected in the same way."}, "values": {"volume_Å3_per_atom": 11.88, "density_g_per_cm3": 2.93, "formation_energy_eV_per_atom": -3.006, "band_gap_eV": 10.05, "least_direct_gap_eV": 10.05, "magnetic_order": "none"}, "structure": {"cell": {"a": 4.564}, "sites": [["Na", "4a", 0, 0, 0], ["F", "4b", 0.5, 0.5, 0.5]], "relaxed_in": "r²SCAN0", "starting_structure": "a measured one from the Crystallography Open Database", "before_relaxation": {"space_group": "Fm-3m", "cell": {"a": 4.634}, "sites": [["Na", "4a", 0, 0, 0], ["F", "4b", 0.5, 0.5, 0.5]]}}, "measured": ["Measured at 303 K: a = 4.634 Å (Deshpande, Acta Crystallographica, 1961; COD 9007457). The relaxed volume is 4.5% smaller."], "notes_on_the_results": {"notes": ["Relaxed NaF: space group Fm-3m, 2 atoms in the primitive cell, 11.88 Å³ per atom, 2.93 g/cm³", "Neighbours: Na has 6 F at 2.28 Å [NaF₆ octahedron]. F has 6 Na at 2.28 Å. The shortest Na–Na distance is 3.23 Å.", "Formation energy: −3.006 eV per atom, from bcc Na (space group Im-3m) and F₂ molecules.", "Magnetism: no moments.", "r²SCAN had relaxed the crystal to 12.12 Å³ per atom.", "Band gap (r²SCAN0): 10.05 eV, direct, at Γ. On this structure r²SCAN's gap is 7.40 eV, and direct."]}, "run_times": {"this_calculation": ["r²SCAN single point, 4 runs (2 atoms): from 1 s (12×12×12 k-mesh) to 2 s (7×7×7 k-mesh, spin-polarised) on 4 vCPUs (Intel Xeon), summing to 5 s.", "r²SCAN relaxation (2 atoms, 7×7×7 k-mesh, 4 steps): 2 s on 4 vCPUs (Intel Xeon).", "r²SCAN0 relaxation (2 atoms, 5×5×5 k-mesh, 4 steps): 5 s on 16 vCPUs (Intel Xeon).", "r²SCAN single point with band energies, 2 runs (2 atoms, 7×7×7 k-mesh): 1 s (bands at 2 k-points) and 3 s (bands at 96 k-points) on 4 vCPUs (Intel Xeon).", "r²SCAN0 single point (2 atoms, 6×6×6 k-mesh): 1 s on 16 vCPUs (Intel Xeon).", "Together these used 2.3 vCPU-minutes."]}}